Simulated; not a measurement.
{"formula": "Li2SrGeS4", "space_group": "I-42m", "property": "second-order optical susceptibility", "method": {"name": "r²SCAN perturbation theory to third order, for the electrons at low frequency with the ions held", "program": "The DFT code, with our own scripts for the figures over directions", "known_error": "In our tests on 17 crystals with gaps over 1.5 eV in r²SCAN, a main entry was typically 15% from the one measured with infrared light and at worst 3 times it, in NaNO₂, and small entries were far rougher."}, "notes": ["The response has local fields but no excitons, and keeps r²SCAN's own gap, which is about 2.6 eV on its k-mesh, though a mesh can miss the band edges.", "d is half of χ⁽²⁾, in Voigt's notation with x, y and z along a, b and c. Symmetry, and Kleinman's at low frequency, gives the entries that aren't listed, and all change sign in the inverted crystal.", "A powder's d is Kurtz and Perry's root mean square over orientations, which ignores phase matching. The largest d is a size, without its sign.", "Miller's ratio is the powder's d over the cube of the mean linear susceptibility.", "The remaining notes are on the crystal's structure and ground state.", "The gap in r²SCAN is typically 20 to 30% too narrow, by our tests."], "structure": {"cell": {"a": 6.56, "c": 7.822}, "sites": [["Li", "4d", 0, 0.5, 0.25], ["Sr", "2a", 0, 0, 0], ["Ge", "2b", 0, 0, 0.5], ["S", "8i", 0.1959, 0.1959, 0.3379]], "relaxed_in": "r²SCAN", "starting_structure": "a measured one from the Crystallography Open Database"}, "values": {"powder_d_pm_per_V": 6.04, "largest_d_with_pump_and_harmonic_polarised_alike_pm_per_V": 8.26, "light_polarised_for_that_d": "at θ = 55° from z and φ = 45° from x", "d_pm_per_V": {"d14": -7.15}, "refractive_indices_for_light_polarised": {"across c": 2.134, "along c": 2.124}, "miller_ratio_pm_per_V": 0.136}, "ground_state": {"method": "r²SCAN", "program": "dft", "energy_above_hull_meV_per_atom": 0, "magnetic_order": "none"}, "run_times": {"this_property": ["r²SCAN DFPT Raman tensors and χ⁽²⁾ with their ground state (8 atoms, 4×4×4 k-mesh, further k-points of its own for the field's response): 18 s on 16 vCPUs (AMD EPYC)."]}}